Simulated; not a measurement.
{"formula": "SrYbH2Cl2", "space_group": "P4mm", "property": "refractive index and optical absorption", "method": {"name": "r²SCAN by independent particles, moved to HSE06's gap, without excitons, local fields, phonons or spin–orbit coupling", "program": "dft", "known_error": "We have no test on compounds of ytterbium, and in our tests on 54 other crystals with direct gaps over 1.2 eV, it missed the refractive index measured below the gap by 3% on average."}, "notes": ["The onsets share the error of HSE06's gap. In our tests on two compounds of divalent ytterbium, HSE06's gap without spin–orbit coupling was 0.3 and 0.85 eV narrower than the measured one.", "HSE06 puts ytterbium's filled 4f levels too high, so a gap that starts from them is too narrow, and far too narrow with the coupling.", "The remaining notes are on the crystal's structure and ground state.", "r²SCAN binds trivalent Yb too weakly, by about 0.6 eV for each Yb atom beyond its usual error, and divalent YbCl₂ by 0.4, in our tests against measurement.", "r²SCAN puts ytterbium's filled 4f states too high, so the real gap may be much wider than r²SCAN's.", "The ground state's two gaps alone don't show whether spin–orbit coupling has inverted the bands.", "With spin–orbit coupling a gap in r²SCAN is usually too narrow, unless the bands are inverted, so it needn't be nearer the real one than the gap without."], "caution": "Some of these results are doubtful; see the notes after them.", "values": {"refractive_index_at_long_wavelengths": 1.91, "electronic_permittivity": 3.64, "refractive_index_at_589_nm": 1.98, "refractive_index_at_589_nm_by_polarisation": {"across c": 1.99, "along c": 1.96}, "birefringence_at_long_wavelengths": 0.017, "birefringence_at_589_nm": 0.025, "abbe_number": null, "onset_of_direct_absorption_at_1_per_μm_eV": 2.69, "onset_above_band_gap_eV": 0.05, "onset_of_direct_absorption_at_10_per_μm_eV": 3.64, "direct_absorption_at_589_nm_per_μm": 0, "efficiency_of_an_ideal_solar_cell_0.5_μm_thick_by_direct_absorption_percent": 8.5}, "structure": {"cell": {"a": 3.939, "c": 6.896}, "sites": [["Sr", "1a", 0, 0, 0], ["Yb", "1b", 0.5, 0.5, 0.3983], ["H", "2c", 0.5, 0, 0.212], ["Cl", "1a", 0, 0, 0.5436], ["Cl", "1b", 0.5, 0.5, 0.8376]], "relaxed_in": "r²SCAN", "starting_structure": "a calculated one from the Open Quantum Materials Database"}, "ground_state": {"method": "r²SCAN", "program": "dft", "energy_above_hull_meV_per_atom": 44, "magnetic_order": "none"}, "notes_on_the_results": {"notes": ["The shift to HSE06's gap, of 2.12 eV, is probably set by d or f levels. It would then be false for the other transitions, and this spectrum far from the real one.", "Every transition is moved up by 2.12 eV, which makes the least direct gap 2.67 eV, as in HSE06. The band gap in HSE06 is 2.64 eV, and without phonons nothing is absorbed between the two.", "The transition across r²SCAN's least direct gap, at Z, is weak: its Kane energy 2|p|²/m is 0.06 eV, as a mean over polarisations (0.09 across c and 0.00 along c). That is summed over the 2 transitions within about 0.03 eV of the lowest. No transition at that point up to 3.0 eV higher has a mean Kane energy of 1 eV.", "Some polarisation reaches 1 per μm at 2.68 eV, and at 2.79 eV all of them do, a spread of 0.12 eV. By axis, it is first reached at 2.68 eV across c and 2.79 eV along c.", "Up to 10 eV, the mean ε₂, smoothed by 0.1 eV, has peaks of 1.5 at 4.3 eV, 0.58 at 6.0 eV and 6.2 at 8.7 eV.", "The mean index rises by 0.0832 from 656 to 486 nm, for an Abbe number of 11.8, which doesn't count, since the crystal absorbs at or near those wavelengths.", "Sunlight (AM1.5G) offers 4.6 mA/cm² above the band gap of 2.64 eV, of which a film 500 nm thick on a mirror, with no reflection at its front, absorbs 4.0. With only the radiative loss of a perfect absorber with that gap, a film's efficiency would be 8.5%. That is as uncertain as the absorption near the edge.", "The shift exceeds the gap that it corrects, so the strength of the absorption near the edge is uncertain. r²SCAN misplaces the f levels of Yb, so the transitions from or to them are unreliable.", "Spin–orbit coupling, which is left out, narrows the least direct gap by 0.63 eV, and may move the onsets by as much. The absorption at 589 nm could then be much stronger. A solar cell's efficiency could be far from this one."]}, "run_times": {"this_property": ["HSE06 single point (6 atoms, 128 k-points): 37 s on 16 vCPUs (Intel Xeon).", "r²SCAN single point with independent-particle optics (6 atoms, 294 k-points, 147-point k-mesh for the optics, 57 bands, k·p interpolation between the k-points): 32 s on 4 vCPUs (Intel Xeon).", "r²SCAN single point with independent-particle optics (6 atoms, 294 k-points, 1 k-point for the optics, 19 empty bands): 12 s on 4 vCPUs (Intel Xeon).", "Together these used 13 vCPU-minutes."]}}